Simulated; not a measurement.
{"formula": "Li3Tl2", "space_group": "R-3m", "property": "optical response and colour of a metal", "method": {"name": "r²SCAN", "program": "dft", "known_error": "In our tests on 21 metals, its reflectance near 633 nm missed the measured one by 4 percentage points in the median, but by 19 to 28 in copper, TiN and AuAl₂, and in an earlier test by 38 in VN."}, "notes": ["The spectrum is that of independent particles, without local fields or spin–orbit coupling. The free electrons' damping isn't calculated, but taken as 0.1 eV. The transitions between bands are smeared by 0.1 eV, and their lifetimes, which would smooth peaks and dips, are left out.", "A reflectance is a flat surface's at normal incidence, and the colour is that of its mirror reflection in daylight. They and ε are means over polarisations. The film is free-standing and has that mean ε, and the sunlight is AM1.5G. The sphere is far smaller than the wavelength, and a value for a range is a mean over photon energy. The dip is the lowest clear local minimum from 390 to 750 nm, and its place is only rough.", "The lowest plasmon is taken as the first energy at which ε₁ rises through zero with an ε₂ under 2, or under 5 if that zero is sharp. The strongest peak of energy loss can lie far higher. Over 8 eV ε₁ often grazes zero, so the plasmon can be many eV wide, and another zero could have counted. Its energy hasn't been tested against measurement."], "values": {"unscreened_plasma_energy_of_free_electrons_eV": 5.52, "least_unscreened_plasma_energy_over_polarisations_eV": 4.5, "polarisation_of_plasmon_and_onset": "across c", "lowest_plasmon_eV": 10.41, "interband_onset_eV": null, "reflectance_percent": {"450 nm": 61, "550 nm": 57, "633 nm": 57, "650 nm": 57}, "permittivity_at_633_nm": {"ε1": -0.91, "ε2": 20}, "dip_in_reflectance": {"wavelength_nm": 620, "reflectance_percent": 57}, "interband_ε2": {"0.5 eV": 17, "0.75 eV": 17, "1 eV": 29, "1.25 eV": 24, "1.5 eV": 18, "2 eV": 19, "3 eV": 15, "5 eV": 2.8}, "plasmonic_quality_−ε1/ε2_at_633_nm": 0.05, "colour_CIELAB": {"L*": 80, "a*": 1, "b*": -3, "C*": 3}, "sunlight_absorbed_by_an_opaque_piece_percent": 38, "daylight_through_a_10_nm_film_percent": 22, "width_of_hyperbolic_range_eV": 0.0, "absorption_of_a_small_sphere_in_water_um2_per_um3": {"400 to 700 nm": 14, "700 to 1350 nm": 5.6}, "mean_interband_ε2_from_800_to_2500_nm": 22}, "structure": {"cell": {"a": 4.808, "c": 14.717}, "sites": [["Li", "3a", 0, 0, 0], ["Li", "6c", 0, 0, 0.4061], ["Tl", "6c", 0, 0, 0.2133]], "relaxed_in": "r²SCAN", "starting_structure": "a calculated one from the Alexandria database"}, "ground_state": {"method": "r²SCAN", "program": "dft", "energy_above_hull_meV_per_atom": 0, "magnetic_order": "none"}, "notes_on_the_results": {"notes": ["The free electrons' plasma energy is 5.52 eV (6.0 across c and 4.5 along c). The plasmon is given for light polarised across c, where the crystal conducts best. With the transitions between bands, the lowest plasmon lies at 10.41 eV, where that polarisation's ε₁ rises through zero and ε₂, with the free electrons' part, is 0.30.", "Up to 8 eV, the mean ε₂ of the transitions between bands has a local peak of 30 at 1.1 eV. For light polarised across c, the ε₂ of the transitions between bands is already over 1 at 0.3 eV, the lowest energy that is looked at, so no onset is given. A clear window, in which it stays under 1 just above the plasmon, is looked for only where the plasmon lies under 5 eV.", "At 633 nm, by axis, ε is −6.1 + 18i across c and 9.4 + 23i along c. Depending on the polarisation, it reflects 59% across c and 51% along c, a contrast of 8 points.", "The absorption of a small sphere of it in water has no strong, clear peak between 0.5 and 5 eV, but rises to 177 μm² per μm³ by 5 eV. The sphere's plasmon needs ε₁ near −3.5 and a small ε₂.", "From 0.96 eV to 2.49 eV, ε₁ is negative for one polarisation and positive for another. But to count as hyperbolic it has to be larger in size than ε₂ in both, and no such range is 0.05 eV wide. Within that stretch it comes nearest at 1.42 eV, where ε is −13 + 22i across c and 7.3 + 13i along c."]}, "run_times": {"this_property": ["r²SCAN single point with independent-particle optics (5 atoms, 675 k-points, 47 bands, k·p interpolation between the k-points): 30 s on 4 vCPUs (Intel Xeon)."]}}